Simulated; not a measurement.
{"formula": "Ba2MgB6O12", "space_group": "R-3", "property": "point defect", "of": {"defect": "Cr on Mg's site"}, "method": {"name": "r²SCAN supercell at one k-point, searched from several starting structures in PBEsol, relaxed in VASP, given its energies by single points in our DFT code, corrected for its size, and set against HSE06's band edges", "program": "VASP 6.6.1 for the supercells' structures, with our DFT code for their energies, our DFT code for the band edges and the permittivity, and pydefect 0.10.1 for the correction", "known_error": "Twenty-nine levels of Ti to Cu, nearly all in tetrahedral semiconductors, were 0.2 eV from measured ones on average, but both in gaps of over 3.5 eV were 0.8 too high; formation energies were 0.5 eV off for Schottky and Frenkel pairs, nearly all in halides, and a like calculation of neutral oxygen vacancies was 0.8 eV off. All those tests but the oxygen vacancies' had VASP's energies for the supercells, and not our DFT code's. The cells weren't relaxed again in our DFT code, which would usually change the energies only slightly. A capture's relaxation and emission peak are more sensitive to that."}, "notes": ["Charges from +4 to −4 were calculated, in a supercell of 84 atoms whose images lie 9.9 Å apart. There, at one mean-value k-point, away from Γ, VASP relaxed 51 defect structures with PBEsol, and then, with r²SCAN, the best at each charge that the defect held. A relaxation stops, often at its first step in the second functional, once it is predicted to gain under 4 meV more in the first or 8 meV in the second, and that gain is counted. One that runs out of steps may have up to 50 meV left. The size correction (after Kumagai and Oba) uses a static permittivity of 6.5 to 7.8 by axis.", "The remaining notes are on the crystal's structure and ground state.", "The gap in r²SCAN is typically 20 to 30% too narrow, by our tests."], "caution": "Some of these results are doubtful; see the notes after them.", "values": {"host_band_gap_eV": 7.19, "stable_charges": [2, 1, 0, -2, -3], "further_charges_may_be_stable": true, "transition_levels": [{"charges": "+2/+1", "above_valence_band_eV": 0.93, "below_conduction_band_eV": 6.26}, {"charges": "+1/0", "above_valence_band_eV": 4.76, "below_conduction_band_eV": 2.43}, {"charges": "0/-2", "above_valence_band_eV": 6.44, "below_conduction_band_eV": 0.75}, {"charges": "-2/-3", "above_valence_band_eV": 6.77, "below_conduction_band_eV": 0.42}], "formation_energy_with_fermi_level_at_valence_band_top_eV": {"+3": -3.76, "+2": -4.67, "+1": -3.74, "0": 1.03, "-1": 7.63, "-2": 13.9, "-3": 20.67, "-4": 28.46}, "formation_energy_with_fermi_level_in_mid_gap_eV": -0.14, "growth_for_these_energies": {"favours_the_defect": "most", "chemical_potentials_from_elements_at_0_K_eV": {"Cr": -0.18, "Mg": -2.14}, "in_equilibrium_with": ["solid BaB₄O₇ from the Materials Project", "solid BaB₂O₄ from our own calculations", "solid CrB from the Materials Project", "solid Mg₂CrO₂(BO₃) (structure by analogy)"]}, "unpaired_electrons": {"+2": 2, "+1": 3, "0": 4, "-2": 4, "-3": 3}, "capture_of_a_carrier": {"charge_before": 0, "captures": "hole", "zero_phonon_line_eV": 4.76, "relaxation_energy_eV": 1.9, "mean_phonon_energy_meV": 69, "huang_rhys_factor": null, "classical_barrier_to_nonradiative_capture_eV": null, "emission_peak_if_radiative_eV": 2.86, "emission_width_at_300_K_eV": 0.92}}, "structure": {"cell": {"a": 7.079, "c": 16.611}, "sites": [["Ba", "6c", 0, 0, 0.2114], ["Mg", "3a", 0, 0, 0], ["B", "18f", 0.0563, 0.2245, 0.5885], ["O", "18f", 0.005, 0.7674, 0.0794], ["O", "18f", 0.0534, 0.2153, 0.4113]], "relaxed_in": "r²SCAN", "starting_structure": "a measured one from the Crystallography Open Database"}, "ground_state": {"method": "r²SCAN", "program": "our DFT code", "energy_above_hull_meV_per_atom": 0, "magnetic_order": "none"}, "notes_on_the_results": {"notes": ["Aligned by the mean electrostatic potential, HSE06's valence-band top lies 0.86 eV below r²SCAN's, and its conduction-band bottom 0.26 eV above r²SCAN's, whose gap is 6.08 eV with the supercell's settings. Unless it is said below, a deep level stays put while those edges move, so its depth changes by that edge's shift.", "The formation energies and levels are from single points in our DFT code with r²SCAN, at the same k-point, on the structures that VASP relaxed: the perfect cell's and the defect's at charges of +4, +3, +2, +1, 0, −1, −2, −3 and −4. The elements' energies are our DFT code's too, as the chemical potentials are. The structures, the spins, the orbitals that decide which states count and the relaxation that follows a capture are VASP's. So are r²SCAN's own gap and band edges above, and the energy by which the perfect crystal traps a carrier, which therefore compares only roughly with the energies here.", "The level (0/−2) takes more than one electron at once (negative U), and there the charge −1 lies 0.17 eV higher.", "At a charge of +2, with two unpaired electrons and 93% of the atoms' spin on one Cr, it has 6 O at 1.94 Å, where Mg had 6 O at 2.12 Å. At a charge of +1, with three unpaired electrons and 99% of the atoms' spin on one Cr, it has 6 O at 2.02 Å, where Mg had 6 O at 2.12 Å. At a charge of 0, with four unpaired electrons and 97% of the atoms' spin on one Cr, it has 6 O at 2.10 to 2.38 Å, where Mg had 6 O at 2.12 Å. At a charge of −2, with four unpaired electrons and 93% of the atoms' spin on one Cr, it has 3 O at 2.01 to 2.37 Å and 1 B at 2.15 Å, where Mg had 6 O at 2.12 Å (of which 3 O are now 2.67 to 3.16 Å away), and lies 1.0 Å off the site. At a charge of −3, with three unpaired electrons and 89% of the atoms' spin on one Cr, it has 3 O at 1.96 to 2.32 Å and 2 B at 2.13 to 2.16 Å, where Mg had 6 O at 2.12 Å (of which 3 O are now 3.00 to 3.38 Å away), and lies 1.2 Å off the site, and one O atom has moved 0.8 Å away from the defect's site.", "At a charge of 0 the defect can capture a hole from the valence-band top, which frees 4.76 eV. The atoms then move, by 3.4 amu^½ Å in mass-weighted distance, and give 1.90 eV to phonons, so the emission peaks at 2.86 eV. Of that relaxation, 0.41 eV is the correction for the cell's size, mostly for the ions' polarisation beyond it. The motion and its forces are only those within the cell. By the forces that set off that motion, the phonons' mean energy is 69 meV. That makes the band 0.86 eV wide at half its height in the cold, and 0.92 eV at 300 K. The classical barrier to capture and the Huang–Rhys factor are too sensitive to the small forces that were left on the initial structure to be given. Any error in HSE06's gap passes into these energies. Stiff modes rule the phonons' mean energy, so a Huang–Rhys factor made from it would be a lower bound. This isn't the light of a transition within Cr's own d or f shells, which wasn't calculated. The hole is taken from its band's edge, though by this method it first traps itself in this crystal, by 0.90 eV, which would lower the zero-phonon line by as much. In our tests in GaN, this method's emission peaks were 0.15 to 0.9 eV too low.", "At a charge of +4 at least one starting structure didn't settle, or rearranged the whole cell, and is left out. Where Cr has a partly filled d or f shell, its levels are less sure, since r²SCAN misplaces such a shell. At a charge of +4 a state with two unpaired electrons lay lowest in PBEsol, but had some of its charge in a band. So the one that was kept, with no unpaired electrons, may be an excited state, and that charge more stable than it seems.", "With the Fermi level at the valence-band top, the formation energy is −3.40 eV at a charge of +4. By these runs that charge is never stable, and in a larger cell the defect may not keep it.", "O₂ is taken as no richer than at 1000 K and 1 bar, and all else is at 0 K. With the Fermi level less than 3.74 eV above the valence-band top, or less than 0.30 eV below the conduction-band bottom, its energy is below zero, so it would form until it had pushed the Fermi level back.", "At a charge of +3, where it isn't stable, the last carriers may be the band's own, which only so small a cell holds near the defect. The size correction reaches 3.3 eV, so the energy at a charge of +3, −3 and −4 is less sure. By this method, the last hole at a charge of +2 is bound hardly more deeply, if at all, than one that traps itself in the perfect crystal, which gains 0.90 eV with its self-interaction avoided. So it may belong or pass to the host, and that charge may not be stable. By this method, the last electron at a charge of −2 and −3 is bound hardly more deeply, if at all, than one that traps itself in the perfect crystal, which gains 1.02 eV with its self-interaction avoided. So it may belong or pass to the host, and those charges may not be stable. Only the nearest neighbours are listed, so longer bonds may be left out. HSE06 often makes so wide a gap too narrow, by a few tenths of an eV or, in the widest, by over 2 eV, so levels may lie further from one edge or both than is given, and one just inside the true gap may be missed. The edges' error also passes into the formation energies of charged states, and of those with a shallow or localised carrier."]}, "run_times": {"this_property": ["Our DFT code, r²SCAN single point (21 atoms, 50 k-points): 8 s on 4 vCPUs (AMD EPYC).", "Our DFT code, HSE06 single point with band energies (21 atoms, 3×3×3 k-mesh, bands at 2 k-points): 46 s on 16 vCPUs (AMD EPYC).", "Our DFT code, r²SCAN single point with band energies (21 atoms, 80 k-points, bands at 4 k-points): 15 s on 4 vCPUs (AMD EPYC).", "Our DFT code, r²SCAN DFPT Γ-point phonons, permittivity and Born charges with their ground state (21 atoms, 50 k-points, further k-points of its own for the field's response): 28 s on 16 vCPUs (AMD EPYC).", "pydefect, finite-size charge corrections, 55 runs: 1 to 4 s each on 4 vCPUs, summing to 2.1 min.", "Our DFT code, r²SCAN single point, 10 runs (84 atoms, 1 k-point): from 26 s (charged cell) to 2.5 min (spin-polarised, charged cell) on 4 vCPUs (Intel Xeon), summing to 11 min.", "Its runs, timed or not, include those on the perfect crystal, and any on an element, but not those behind its hull of competing phases."]}}